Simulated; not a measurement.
{"formula": "Sc4HfAg3", "space_group": "P4/mmm", "property": "surface energy and work function", "of": {"face": "(1 0 0)", "terminations": ["4 Sc, with HfAg3 at 1.65 Å beneath it as cut", "HfAg3, with 4 Sc at 1.65 Å beneath it as cut"]}, "method": {"name": "r²SCAN on a slab", "program": "dft", "known_error": "In our r²SCAN tests, work functions were 0.2 eV too low on average and up to 0.7 (37 faces of 16 crystals), and five elements' mean surface energies within 21% of measurement; compounds' are untested."}, "notes": ["The surface stress is rough: in our test on one face of a metal, it went from 0.8 to 1.9 N/m with the mesh and the thickness.", "The slab's two sides differ, so its energy and stress are their means, and any pair of numbers is in the order of the terminations.", "The slab is bare and stoichiometric. A learned potential (PET-OMat) chose its cut and starting positions, from which r²SCAN relaxed it, with its middle held. A reconstruction may have been missed, and no other thickness was tried.", "The values leave out spin–orbit coupling."], "values": {"mean_surface_energy_J_per_m2": 1.43, "work_function_eV": [3.12, 3.84], "mean_tensile_surface_stress_averaged_over_directions_N_per_m": 1.4, "outer_atoms_move_out_from_slab_middle_A": [{"Sc": -0.09}, {"Hf": -0.29, "Ag": -0.03}]}, "structure": {"cell": {"a": 3.295, "c": 15.287}, "sites": [["Sc", "2g", 0, 0, 0.1416], ["Sc", "2g", 0, 0, 0.3819], ["Hf", "1c", 0.5, 0.5, 0], ["Ag", "1d", 0.5, 0.5, 0.5], ["Ag", "2h", 0.5, 0.5, 0.2635]], "relaxed_in": "r²SCAN", "starting_structure": "a calculated one from the Alexandria database", "slab": {"atoms": 32, "thickness_A": 13.2, "surface_cell": {"a": 3.3, "b": 15.29, "gamma": 90.0}}}, "ground_state": {"method": "r²SCAN", "program": "dft", "energy_above_hull_meV_per_atom": 36, "magnetic_order": "none"}, "notes_on_the_results": {"notes": ["The cut breaks 23.8 Sc–Ag (2.95 to 2.98 Å), 7.9 Sc–Hf (3.18 Å), 7.9 Sc–Sc (3.30 Å), 6.0 Ag–Ag (3.30 Å) and 2.0 Hf–Hf (3.30 Å) bonds per nm², for the two new faces together.", "Another cut of this face gives 1.45 J/m², as the mean of its two sides."]}, "run_times": {"this_property": ["The learned potential PET-OMat, first guess at the structure, which DFT may not use (8 atoms): 11 s on 4 vCPUs (AMD EPYC).", "The learned potential PET-OMat, screening and relaxations of candidate slabs, 3 runs (at most 112 atoms): from 68 s (1 face) to 4.0 min (15 faces) on 16 vCPUs (AMD EPYC), summing to 6.3 min.", "r²SCAN relaxation in a fixed cell, 2 runs (8 atoms, 121 k-points, cell with vacuum): 47 s (3 steps) and 59 s (4 steps) on 4 vCPUs (Intel Xeon).", "r²SCAN relaxation in a fixed cell, 4 runs (cell with vacuum): from 97 s (32 atoms, 33 k-points, 5 steps) to 9.4 min (64 atoms, 22 k-points, 8 steps) on 16 vCPUs (Intel Xeon), summing to 17 min.", "r²SCAN single point, 5 runs (8 atoms): from 37 s (289 k-points, cell with vacuum) to 3.2 min (1,428 k-points) on 4 vCPUs (Intel Xeon), summing to 7.5 min.", "r²SCAN single point, 5 runs: from 42 s (16 atoms, 714 k-points) to 6.3 min (64 atoms, 34 k-points, cell with vacuum) on 16 vCPUs, summing to 12 min.", "Together these used 10 vCPU-hours.", "These runs were for 6 cuts of its faces together."]}}